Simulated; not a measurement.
{"formula": "CuSe2Br", "space_group": "P2_1/c", "property": "effective masses", "method": {"name": "r²SCAN+rVV10 without spin–orbit coupling or phonons, as the bare bands' conductivity masses, averaged over each edge's carriers at 300 K", "program": "The DFT code and BoltzTraP2 26.3.1"}, "notes": ["The layers lie in the ab plane.", "A carrier's mass is the harmonic mean over directions.", "The distance to the next band is the least at one k-point, among the states within 0.1 eV of the edge.", "Coordinates of k are in the reciprocal axes of the conventional cell.", "The remaining notes are on the crystal's structure and ground state.", "r²SCAN+rVV10 puts Cu's and Ag's filled d levels too high, so such a compound's gap is typically 0.6 to 1.1 eV too narrow, and can close."], "caution": "Some of these results are doubtful; see the notes after them.", "structure": {"cell": {"a": 7.853, "b": 4.807, "c": 11.84, "beta": 116.46}, "sites": [["Cu", "4e", 0.1847, 0.1648, 0.2478], ["Se", "4e", 0.3002, -0.0008, 0.6543], ["Se", "4e", 0.4233, 0.6733, 0.8414], ["Br", "4e", 0.0999, 0.0855, 0.8928]], "relaxed_in": "r²SCAN+rVV10", "starting_structure": "a calculated one from the Materials Project"}, "values": {"electron_mass_mₑ": 1.1, "electron_masses_by_direction_mₑ": {"along b": 0.7, "at 16° from [101]": 0.98, "at 10° from [10−1]": 3.7}, "electron_mass_within_layers_mₑ": 1.1, "electron_density_of_states_mass_mₑ": 1.3, "effective_density_of_conduction_states_at_300_K_per_cm3": 3.7e+19, "conduction_bottom_at": "Γ", "distance_to_the_next_conduction_band_eV": 0.02, "hole_mass_mₑ": 1.6, "hole_masses_by_direction_mₑ": {"at 5° from a": 0.92, "along b": 1.6, "at 5° from the normal to the ab plane": 7.2}, "hole_mass_within_layers_mₑ": 1.2, "hole_density_of_states_mass_mₑ": 3.1, "effective_density_of_valence_states_at_300_K_per_cm3": 1.4e+20, "valence_top_at": "near k = (0.43, 0, −0.54)", "distance_to_the_next_valence_band_eV": 0.0}, "ground_state": {"method": "r²SCAN+rVV10", "program": "dft", "energy_above_hull_meV_per_atom": 0, "magnetic_order": "none"}, "notes_on_the_results": {"notes": ["The gap of these bands, 0.82 eV, is well under HSE06's with spin–orbit coupling, 1.61, so their edges may be other states than the real ones, or have other shapes."], "on_the_method": {"known_error": "These bands' gap is far from HSE06's, which our tests don't cover, and a light band's mass can then be off by a factor of two or more."}}, "run_times": {"this_property": ["r²SCAN+rVV10 single point with band energies, 7 runs (16 atoms, 60 k-points): from 10 s (bands at 1 k-point) to 43 s (bands at 320 k-points) on 16 vCPUs (AMD EPYC), summing to 3.1 min.", "BoltzTraP2, band interpolation and Boltzmann transport (16 atoms, 8 bands, 708 irreducible k-points): 23 s on 4 vCPUs (Intel Xeon).", "Together these used 52 vCPU-minutes."]}}